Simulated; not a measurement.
{"material": "amorphous SiO₂/largely crystalline HfO₂ with an oxide layer of 50% Dy and 50% Sm", "family": "dipole layers between amorphous silica and largely crystalline hafnia", "design": {"dopant": "Dy", "codopant": "Sm", "share": 50}, "added_cations_1e14_per_cm2": {"Dy": 3.63, "Sm": 3.63}, "method": "Learned potentials made this structure. NEP89 quenched the two films, and PET-MAD relaxed them, and then, with every mass set to 25 u, melted the middle of the stack at 5000 K, held it at 3200 K for 4.5 ps, cooled it to 1400 K in 9 ps and then to 100 K, and relaxed it. r²SCAN in our DFT code at 500 eV (PAW, Γ point, dipole correction) then relaxed it for up to 12 steps, towards 0.12 eV/Å. Atoms tagged 0 stayed where the potentials put them, and those tagged 2 moved as one body. The undoped stacks' and crystalline oxides' values were calculated beforehand in our DFT code, with the same PAW files. A threshold shift is the vacuum step of a blank, which is the same stack with a layer of HfO₂, less this stack's. The learned potential is poor for open 4f shells, so it melted Y in place of Dy, and only the DFT relaxation tells the two apart. There Dy is trivalent, with its 4f electrons held in the core, so their levels are left out of the gap. The learned potential is poor for open 4f shells, so it melted Y in place of Sm, and only the DFT relaxation tells the two apart. There Sm is trivalent, with its 4f electrons held in the core, so their levels are left out of the gap.", "check_against_measurements": "This method missed its check: for six elements, differences between mean shifts were 0.32 V off, where 0.25 was allowed and predicting no change gives 0.44. That supports a large change's direction, and not its size. The other quantities are unchecked. Measured with Dy alone, in other stacks: about −0.25 V from a 1 nm cap, of which an unknown share reached the interface (Van Elshocht et al., Journal of Vacuum Science and Technology B 27, 209, 2009). No measured shift was compared for Sm.", "limits": "There is no silicon channel, gate metal or fixed charge, and the layer was put at the interface by hand. The potentials have no explicit long-range electrostatics. PET-MAD's energies favour large dipoles more than r²SCAN's do, so it probably exaggerates differences between layers. The slab's free faces can set its gap. The melt's height is fixed by an assumed volume for each oxide, which the added thickness mostly repeats.", "note": "This is one small glass. Its step scatters from glass to glass by 0.6 to 1.2 V, depending on the layer, so only the mean of many is a prediction. A state's shares are as our DFT code divides it among the atoms, and another division would give other shares.", "caution": "Some of these results are doubtful; see the notes after them.", "zero_of_the_shifts": "The blank only adds HfO₂ to HfO₂, which should shift nothing, yet its vacuum step lies 0.26 ± 0.05 V from that of the stack with no layer, for an unknown cause. So the zero of these shifts is unsure by about that much, and those from the blank were mostly more negative than the measured ones.", "threshold_shift_of_all_cells_V": {"mean": -0.524, "standard_error": 0.077, "cells": 128, "mean_from_the_stack_with_no_layer": -0.259}, "r2SCAN": {"vacuum_step_hafnia_less_silica_eV": -0.89, "slab_gap_eV": 4.006, "highest_filled_state_shares": {"O": 0.94, "Si": 0.0, "Hf": 0.02, "Dy": 0.03, "Sm": 0.01}, "lowest_empty_state_shares": {"O": 0.39, "Si": 0.0, "Hf": 0.61, "Dy": 0.0, "Sm": 0.0}, "threshold_shift_V": -0.66, "largest_force_left_eV_per_angstrom": 0.104, "dopants": {"Dy": {"effective_coordination_number": 4.99, "oxygen_bond_angstrom": 2.232, "share_of_its_oxygens_on_Si": 0.52, "share_of_its_oxygens_on_Hf": 0.48}, "Sm": {"effective_coordination_number": 5.53, "oxygen_bond_angstrom": 2.366, "share_of_its_oxygens_on_Si": 0.52, "share_of_its_oxygens_on_Hf": 0.65}}, "Si_O_Si_bridges": 41, "oxygens_on_one_Si": 14, "O_O_bonds": 0}, "structure_from_the_learned_potentials": {"cell_angstrom": [10.5, 10.5, 30.0], "elements": "O O Si O O O O O O O Si O O O Si Si O O Si Si O O Si Si O O Si O Si Si O Si Si Si Si Si O Si Si O Si O Si O O O O O Si O O O O O O Si O O O O O O O Si O O Si O O O O O Hf O O Hf O O O O O Hf Hf Hf O Hf O O O O Hf O O O Hf O O Hf Hf O O O O O O O Hf O O O Hf Hf Hf O O O O O O O O Hf O O O Hf Hf Hf O Hf O Hf O O Hf O O O O Hf Hf Hf O O Dy O Sm O Sm O O O O O O O O Dy Sm O O Dy Dy Sm", "tags": "01011101001011010000100101111100011100000000010100001111011111011111100021121221221111222221221111221121121221112112212122112112122221121122122111111111111111111111", "positions_angstrom": [[8.918, 8.432, 8.64], [4.962, 5.029, 15.372], [9.775, 1.052, 7.406], [7.994, 10.245, 10.423], [10.364, 9.351, 10.742], [5.61, 0.535, 11.306], [4.837, 8.443, 8.238], [8.538, 5.83, 13.934], [6.283, 1.078, 8.854], [0.777, 1.049, 6.819], [4.614, 9.018, 14.085], [5.702, 6.305, 5.809], [0.496, 1.624, 12.145], [4.975, 6.772, 10.265], [7.134, 6.383, 6.682], [1.835, 9.156, 14.835], [3.78, 4.45, 5.554], [2.109, 9.531, 5.694], [1.842, 8.138, 6.535], [5.511, 2.351, 8.208], [6.04, 3.263, 17.248], [2.535, 3.349, 7.508], [4.111, 5.93, 6.205], [7.74, 3.836, 10.536], [6.579, 3.515, 7.985], [0.785, 9.362, 13.598], [1.924, 1.897, 11.578], [4.014, 5.139, 12.016], [8.583, 6.058, 15.574], [9.378, 9.809, 9.599], [4.159, 5.885, 7.829], [8.142, 3.76, 7.707], [2.794, 3.078, 9.077], [7.764, 9.631, 14.377], [2.432, 4.819, 11.523], [7.464, 4.924, 13.084], [8.94, 2.442, 7.107], [2.239, 0.499, 6.392], [9.228, 8.556, 7.049], [8.087, 7.658, 6.28], [5.133, 6.892, 8.672], [8.111, 5.044, 6.682], [3.501, 2.99, 6.243], [4.367, 2.756, 9.277], [4.866, 2.257, 6.734], [1.156, 9.556, 16.233], [2.849, 6.98, 5.886], [6.228, 4.479, 10.492], [3.508, 9.333, 8.567], [3.264, 0.193, 7.673], [6.653, 6.576, 8.224], [2.259, 8.384, 8.104], [4.432, 9.084, 12.479], [1.369, 5.853, 12.089], [2.421, 3.325, 12.263], [4.166, 10.314, 11.473], [0.204, 7.961, 6.592], [2.464, 4.479, 9.921], [7.565, 2.252, 10.818], [6.382, 6.03, 12.522], [8.231, 4.594, 16.18], [8.187, 9.406, 15.922], [8.663, 4.085, 9.218], [6.851, 0.891, 10.352], [3.552, 9.738, 10.108], [8.432, 4.477, 11.84], [5.402, 5.623, 11.309], [1.982, 1.973, 9.934], [6.704, 3.688, 13.788], [9.102, 10.183, 6.797], [2.8, 1.732, 5.461], [9.939, 0.973, 9.026], [10.376, 7.954, 24.112], [5.253, 10.361, 20.96], [0.3, 4.758, 18.623], [6.875, 2.706, 24.115], [1.537, 5.223, 20.889], [1.628, 4.0, 24.486], [3.376, 1.231, 22.725], [5.486, 8.363, 19.379], [10.374, 9.206, 22.529], [3.376, 2.705, 24.113], [8.484, 1.064, 18.567], [10.126, 9.104, 20.423], [8.762, 1.721, 16.794], [3.384, 6.3, 15.668], [8.626, 1.561, 24.539], [3.376, 6.482, 22.727], [6.877, 6.481, 22.726], [8.624, 9.25, 24.487], [8.626, 5.369, 23.014], [7.761, 9.52, 18.536], [10.377, 6.484, 22.723], [1.625, 1.559, 24.537], [3.593, 9.526, 20.236], [8.524, 7.928, 20.706], [10.213, 10.244, 18.672], [1.566, 6.298, 19.074], [3.376, 7.955, 24.114], [5.125, 1.559, 24.538], [3.055, 7.604, 19.797], [10.014, 2.234, 19.259], [10.375, 1.232, 22.726], [4.72, 2.724, 19.55], [3.332, 9.829, 14.716], [5.126, 6.809, 24.539], [6.298, 5.162, 16.858], [6.875, 9.205, 22.53], [10.375, 3.956, 22.532], [8.612, 8.661, 13.403], [7.054, 9.193, 20.43], [10.44, 3.795, 20.358], [6.877, 7.954, 24.114], [1.955, 6.156, 17.104], [3.325, 5.075, 18.954], [5.122, 4.0, 24.487], [8.622, 4.001, 24.489], [10.024, 6.763, 15.688], [6.876, 1.232, 22.727], [5.058, 5.148, 20.939], [8.628, 6.809, 24.539], [5.126, 0.119, 23.014], [8.632, 0.026, 20.858], [1.736, 2.611, 20.443], [3.375, 3.955, 22.529], [3.344, 3.745, 20.445], [6.803, 3.951, 20.312], [1.624, 0.119, 23.011], [4.653, 7.588, 14.75], [5.125, 5.369, 23.014], [5.125, 9.249, 24.487], [8.624, 0.12, 23.014], [6.875, 3.954, 22.531], [3.499, 0.198, 18.642], [4.77, 6.47, 19.308], [1.624, 9.25, 24.485], [2.45, 4.592, 14.987], [8.623, 4.687, 20.808], [3.376, 9.204, 22.529], [10.376, 2.705, 24.115], [4.546, 1.875, 17.544], [1.625, 5.37, 23.014], [1.624, 6.809, 24.539], [7.348, 2.258, 19.655], [9.737, 0.005, 12.485], [6.027, 0.566, 17.195], [0.129, 7.167, 13.398], [4.814, 6.733, 17.3], [6.261, 8.907, 17.026], [7.408, 6.93, 16.29], [8.058, 0.665, 13.913], [1.634, 10.131, 20.73], [1.999, 7.514, 14.653], [0.206, 7.736, 19.028], [4.659, 2.05, 15.456], [3.126, 0.892, 12.082], [2.45, 2.527, 17.42], [9.92, 8.68, 17.085], [7.084, 2.078, 15.534], [6.526, 5.423, 18.888], [6.084, 9.61, 14.539], [1.438, 1.105, 18.836], [4.182, 3.506, 14.053], [1.171, 4.091, 16.683]]}, "structure_after_r2SCAN": {"cell_angstrom": [10.5, 10.5, 30.0], "elements": "O O Si O O O O O O O Si O O O Si Si O O Si Si O O Si Si O O Si O Si Si O Si Si Si Si Si O Si Si O Si O Si O O O O O Si O O O O O O Si O O O O O O O Si O O Si O O O O O Hf O O Hf O O O O O Hf Hf Hf O Hf O O O O Hf O O O Hf O O Hf Hf O O O O O O O Hf O O O Hf Hf Hf O O O O O O O O Hf O O O Hf Hf Hf O Hf O Hf O O Hf O O O O Hf Hf Hf O O Dy O Sm O Sm O O O O O O O O Dy Sm O O Dy Dy Sm", "tags": "01011101001011010000100101111100011100000000010100001111011111011111100021121221221111222221221111221121121221112112212122112112122221121122122111111111111111111111", "positions_angstrom": [[8.918, 8.432, 8.64], [5.146, 5.012, 15.4], [9.775, 1.052, 7.406], [7.999, 10.232, 10.399], [10.418, 9.361, 10.693], [5.63, 0.431, 11.312], [4.837, 8.443, 8.238], [8.55, 5.722, 14.038], [6.283, 1.078, 8.854], [0.777, 1.049, 6.819], [4.723, 9.042, 14.175], [5.702, 6.305, 5.809], [0.584, 1.626, 12.198], [5.014, 6.787, 10.27], [7.134, 6.383, 6.682], [1.954, 9.076, 14.898], [3.78, 4.45, 5.554], [2.109, 9.531, 5.694], [1.842, 8.138, 6.535], [5.511, 2.351, 8.208], [6.082, 3.086, 17.315], [2.535, 3.349, 7.508], [4.111, 5.93, 6.205], [7.758, 3.827, 10.549], [6.579, 3.515, 7.985], [0.954, 9.273, 13.621], [2.005, 1.859, 11.586], [4.074, 5.156, 12.011], [8.715, 5.824, 15.681], [9.385, 9.818, 9.597], [4.159, 5.885, 7.829], [8.142, 3.76, 7.707], [2.794, 3.078, 9.077], [7.907, 9.498, 14.356], [2.523, 4.769, 11.517], [7.486, 4.883, 13.109], [8.94, 2.442, 7.107], [2.239, 0.499, 6.392], [9.228, 8.556, 7.049], [8.087, 7.658, 6.28], [5.133, 6.892, 8.672], [8.111, 5.044, 6.682], [3.501, 2.99, 6.243], [4.367, 2.756, 9.277], [4.866, 2.257, 6.734], [1.184, 9.394, 16.267], [2.849, 6.98, 5.886], [6.26, 4.497, 10.494], [3.508, 9.333, 8.567], [3.264, 0.193, 7.673], [6.653, 6.576, 8.224], [2.259, 8.384, 8.104], [4.424, 8.993, 12.568], [1.43, 5.752, 12.092], [2.582, 3.27, 12.232], [4.19, 10.204, 11.512], [0.204, 7.961, 6.592], [2.496, 4.476, 9.91], [7.53, 2.248, 10.829], [6.434, 6.026, 12.55], [8.326, 4.335, 16.199], [8.259, 9.165, 15.9], [8.663, 4.085, 9.218], [6.85, 0.866, 10.357], [3.566, 9.663, 10.128], [8.463, 4.471, 11.852], [5.459, 5.645, 11.318], [2.006, 1.958, 9.939], [6.714, 3.616, 13.728], [9.102, 10.183, 6.797], [2.8, 1.732, 5.461], [9.939, 0.973, 9.026], [10.596, 7.723, 24.245], [5.451, 10.152, 21.083], [0.486, 4.606, 18.753], [7.096, 2.475, 24.247], [1.745, 5.034, 21.011], [1.849, 3.768, 24.619], [3.596, 1.0, 22.857], [5.68, 8.132, 19.532], [10.594, 8.974, 22.661], [3.596, 2.474, 24.245], [8.682, 0.927, 18.734], [10.341, 8.91, 20.542], [8.823, 1.504, 16.932], [3.544, 6.235, 15.784], [8.846, 1.329, 24.671], [3.596, 6.251, 22.859], [7.097, 6.25, 22.859], [8.844, 9.018, 24.619], [8.846, 5.138, 23.146], [7.855, 9.461, 18.62], [10.597, 6.252, 22.855], [1.845, 1.327, 24.669], [3.793, 9.314, 20.348], [8.722, 7.756, 20.748], [10.375, 10.054, 18.793], [1.764, 6.13, 19.181], [3.596, 7.724, 24.246], [5.346, 1.328, 24.671], [3.254, 7.389, 19.943], [10.216, 2.092, 19.356], [10.595, 1.001, 22.858], [4.742, 2.426, 19.569], [3.413, 9.829, 14.79], [5.346, 6.578, 24.671], [6.423, 4.959, 16.961], [7.095, 8.973, 22.662], [10.595, 3.725, 22.665], [8.745, 8.533, 13.368], [7.247, 9.025, 20.53], [10.677, 3.625, 20.488], [7.097, 7.723, 24.246], [2.16, 6.031, 17.224], [3.509, 4.874, 19.079], [5.342, 3.768, 24.62], [8.842, 3.77, 24.621], [10.183, 6.474, 15.791], [7.096, 1.001, 22.859], [5.271, 4.897, 21.058], [8.848, 6.577, 24.671], [5.346, -0.113, 23.146], [8.849, -0.166, 20.983], [1.911, 2.415, 20.594], [3.596, 3.724, 22.661], [3.541, 3.53, 20.561], [7.07, 3.826, 20.465], [1.845, -0.112, 23.144], [4.845, 7.733, 15.096], [5.346, 5.138, 23.147], [5.345, 9.018, 24.619], [8.844, -0.111, 23.146], [7.096, 3.723, 22.663], [3.634, -0.077, 18.725], [4.96, 6.244, 19.448], [1.844, 9.018, 24.617], [2.613, 4.56, 15.043], [8.861, 4.534, 20.954], [3.596, 8.972, 22.662], [10.596, 2.474, 24.247], [4.58, 1.697, 17.555], [1.845, 5.138, 23.147], [1.845, 6.578, 24.671], [7.487, 2.12, 19.773], [9.946, -0.097, 12.529], [5.966, 0.363, 17.074], [0.216, 7.026, 13.463], [4.97, 6.512, 17.45], [6.285, 8.676, 17.086], [7.631, 6.699, 16.512], [8.336, 0.523, 13.962], [1.836, 9.928, 20.866], [2.197, 7.444, 14.727], [0.412, 7.575, 19.114], [4.674, 2.029, 15.465], [3.153, 0.802, 12.082], [2.501, 2.296, 17.484], [9.985, 8.517, 17.199], [7.146, 1.861, 15.544], [6.718, 5.21, 18.993], [6.228, 9.674, 14.379], [1.619, 0.907, 18.996], [4.32, 3.496, 14.065], [1.224, 3.925, 16.707]]}, "notes_on_the_results": {"known_limit": "Where our DFT code holds a lanthanide's 4f shell in the core, it uses pslibrary's PAW files with an added f projector. That projector was set by agreement with VASP, so a repeat in VASP isn't wholly independent. "}, "run_times": ["melt and quench of 2 cells with the learned potential PET-MAD, 64 runs (164 atoms): 3,714 to 6,602 s each on 4 vCPUs (AMD EPYC).", "r²SCAN relaxation in our DFT code, 128 runs (164 atoms): 125 to 1,239 s each on 16 vCPUs (AMD EPYC, Intel Xeon).", "HSE06 single point in our DFT code, 4 runs (164 atoms): 522 to 854 s each on 16 vCPUs (AMD EPYC, Intel Xeon)."]}